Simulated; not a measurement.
{"series": "Knocking Ti, kicked with any ligands of its own, off bare TiN(100), along the normal, after a modification (16 in the cell, or 22.4 per nm²)", "what_changes": "the modifier, and with it the site", "about": "These values are gathered from the members' own records, and the series may have further members that aren't given here. A pair of members is compared in the methods that have both. The methods disagree on it if two put it in opposite orders, each by more than any stated margin, and it's otherwise too close to tell if one is within that margin. Signs are counted likewise. A percentage is null where the mean size is within the margin. Agreement between methods doesn't show that they're right.", "quantities": [{"quantity": "the least kick that takes it off, in eV", "methods_and_checks": ["Molecular dynamics in r²SCAN in VASP, on few k-points, with each threshold found to within 3%. Where surfaces are compared, each has one site, chosen for its few bonds to the host, and beside a foreign atom if any is. It needn't be the easiest site. A group's atoms all get the same velocity, and the threshold for a recoil of just one of them could be quite different. A sample was searched again in other functionals. Three thresholds in r²SCAN were checked against electron-beam damage. A threshold's largest part is the energy to free an atom, which was checked by 24 elements' cohesive energies, without zero-point or spin–orbit terms. In r²SCAN those are a mean of 0.36 eV (6%) off, and the differences between elements 0.51 eV (25%), of which 94% have the right sign. The three thresholds meet the marks that were set beforehand, and those differences miss theirs, of 20%. Neither check has a surface of this sort, so it's unchecked."], "members": [{"member": "added F: TiF from atom 36, with 5 bonds to N", "note": "The modifier has parted the slab's top layers from the rest. Its own record lists doubts.", "r²SCAN": 11.4}, {"member": "added H: Ti(NH₃) from atom 56, with 6 bonds to H and N", "note": "TiH₂(NH₃) leaves. Its own record lists doubts.", "r²SCAN": 8.68}, {"member": "added O: Ti from atom 35, with 5 bonds to O", "r²SCAN": 14.3}]}, {"quantity": "the frozen removal energy, in eV", "methods_and_checks": ["In VASP, on few k-points. The energy to take the kicked atoms far away with every atom frozen, theirs and the slab's, as single points on the r²SCAN structure. The slab and the free atoms are each neutral, and each the lowest that a few starting spins led to. The other methods start from r²SCAN's electronic states, and only rVV10 has long-range dispersion. Nothing relaxes, so it's more than a desorption energy. It can't be measured."], "members": [{"member": "added F: TiF from atom 36, with 5 bonds to N", "note": "Its own record lists doubts.", "r²SCAN": 9.87, "r²SCAN+rVV10": 10.25, "PBEsol": 10.59, "RPBE": 8.76}, {"member": "added H: Ti(NH₃) from atom 56, with 6 bonds to H and N", "note": "Its own record lists doubts.", "r²SCAN": 8.47, "r²SCAN+rVV10": 8.92, "PBEsol": 9.8, "RPBE": 7.65}, {"member": "added O: Ti from atom 35, with 5 bonds to O", "r²SCAN": 14.54, "r²SCAN+rVV10": 14.82, "PBEsol": 15.18, "RPBE": 13.07}], "agreement": {"margin": 0.1, "all methods": {"on_each_member's_sign": {"agree": 3, "disagree": 0}, "on_each_pair's_order": {"agree": 3, "disagree": 0}}, "r²SCAN+rVV10 against r²SCAN": {"on_each_member's_sign": {"agree": 3, "disagree": 0}, "on_each_pair's_order": {"agree": 3, "disagree": 0}, "mean_difference": 0.37, "mean_absolute_difference_as_percent_of_the_mean_size": 3.4, "mean_absolute_difference_in_changes_between_members_as_percent_of_their_mean_size": 2.8}, "PBEsol against r²SCAN": {"on_each_member's_sign": {"agree": 3, "disagree": 0}, "on_each_pair's_order": {"agree": 3, "disagree": 0}, "mean_difference": 0.897, "mean_absolute_difference_as_percent_of_the_mean_size": 8.2, "mean_absolute_difference_in_changes_between_members_as_percent_of_their_mean_size": 11.4}, "RPBE against r²SCAN": {"on_each_member's_sign": {"agree": 3, "disagree": 0}, "on_each_pair's_order": {"agree": 3, "disagree": 0}, "mean_difference": -1.13, "mean_absolute_difference_as_percent_of_the_mean_size": 10.3, "mean_absolute_difference_in_changes_between_members_as_percent_of_their_mean_size": 10.7}}}]}